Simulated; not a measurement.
{"formula": "La2Ti2SiO9", "space_group": "C2/m", "property": "point defect", "of": {"defect": "Mg on La's site", "site": ["La", "4i", 0.1057, 0, 0.6947]}, "method": {"name": "r²SCAN supercell at one k-point, searched from several starting structures in PBEsol, corrected for its size, and set against HSE06's band edges", "program": "VASP 6.6.1, with our DFT code for the band edges and the permittivity, and pydefect 0.10.1 for the correction", "known_error": "Twenty-four acceptors' levels were 0.26 eV from measured ones on average, and mostly too deep, and localised holes were up to 0.8 eV too deep; formation energies were 0.5 eV off for Schottky and Frenkel pairs, nearly all in halides, and a like calculation of neutral oxygen vacancies was 0.8 eV off."}, "notes": ["Charges from +1 to −1 were calculated, in a supercell of 84 atoms whose images lie 9.6 Å apart. There, at one mean-value k-point, away from Γ, VASP relaxed eleven defect structures with PBEsol, and then, with r²SCAN, the best at each charge that the defect held. A relaxation stops, often at its first step in the second functional, once it is predicted to gain under 4 meV more in the first or 8 meV in the second, and that gain is counted. One that runs out of steps may have up to 50 meV left. The size correction (after Kumagai and Oba) uses a static permittivity of 26 to 40 by axis. Of two sites it is on the one that is lowest at a charge of −1, by 0.21 eV in PBEsol. Its other charges were started only there, and on another site its levels may differ.", "Only the nearest neighbours are listed, so longer bonds may be left out. In such a compound of Ti, HSE06's gap may be too wide as well as too narrow, and the levels' depths err with it. The edges' error also passes into the formation energies of charged states, and of those with a shallow or localised carrier.", "The remaining notes are on the crystal's structure and ground state.", "In a wide-gap oxide of Ti, V, Nb, Ta, Mo or W, the gap in r²SCAN is typically 0 to 15% below the measured edge of absorption, by our tests."], "caution": "Some of these results are doubtful; see the notes after them.", "structure": {"cell": {"a": 17.025, "b": 5.744, "c": 7.66, "beta": 111.09}, "sites": [["La", "4i", 0.1057, 0, 0.6947], ["La", "4i", 0.2114, 0, 0.3042], ["Ti", "4g", 0, 0.2412, 0], ["Ti", "4i", 0.4187, 0, 0.5523], ["Si", "4i", 0.3382, 0, 0.0208], ["O", "4h", 0, 0.2783, 0.5], ["O", "4i", 0.0242, 0, 0.1779], ["O", "4i", 0.2451, 0, 0.8695], ["O", "4i", 0.3463, 0, 0.2368], ["O", "4i", 0.4726, 0, 0.814], ["O", "8j", 0.1169, 0.2576, 0.0126], ["O", "8j", 0.1605, 0.2604, 0.4819]], "relaxed_in": "r²SCAN", "starting_structure": "a measured one from the Crystallography Open Database"}, "values": {"host_band_gap_eV": 4.25, "stable_charges": [0, -1], "further_charges_may_be_stable": true, "transition_levels": [{"charges": "0/-1", "above_valence_band_eV": 1.18, "below_conduction_band_eV": 3.08, "kind": "hole localised at the defect"}], "formation_energy_with_fermi_level_at_valence_band_top_eV": {"+1": 3.03, "0": 2.8, "-1": 3.98}, "formation_energy_with_fermi_level_in_mid_gap_eV": 1.85, "growth_for_these_energies": {"favours_the_defect": "most", "chemical_potentials_from_elements_at_0_K_eV": {"Mg": -5.14, "La": -8.48}, "in_equilibrium_with": ["O₂ gas at 1000 K and 1 bar", "solid MgSiO₃ from the Materials Project", "solid MgTi₂O₅ from the Materials Project"]}, "unpaired_electrons": {"0": 1, "-1": 0}, "capture_of_a_carrier": {"charge_before": 0, "captures": "electron", "zero_phonon_line_eV": 3.08, "relaxation_energy_eV": 1.25, "mean_phonon_energy_meV": 68, "huang_rhys_factor": 18.5, "classical_barrier_to_nonradiative_capture_eV": 0.66, "emission_peak_if_radiative_eV": 1.82, "emission_width_at_300_K_eV": 0.74}}, "ground_state": {"method": "r²SCAN", "program": "our DFT code", "energy_above_hull_meV_per_atom": 0, "magnetic_order": "none"}, "notes_on_the_results": {"notes": ["Aligned by the mean electrostatic potential, HSE06's valence-band top lies 0.67 eV below r²SCAN's, and its conduction-band bottom 0.51 eV above r²SCAN's, whose gap is 3.07 eV with the supercell's settings. Unless it is said below, a deep level stays put while those edges move, so its depth changes by that edge's shift.", "At the level (0/−1) the hole is localised on a single O (one with 2 La, 1 Mg and 1 Si neighbours). Its energy is taken from the orbital that it empties, in the distorted cell with that orbital filled, since r²SCAN would spread it out, and moves with the valence-band top from r²SCAN to HSE06. It isn't known whether the defect can turn positive, since no starting structure put a second hole into the first one's distortion.", "At a charge of −1, it has 5 O at 1.99 to 2.45 Å, where La had 6 O at 2.27 to 2.72 Å (of which 1 O is now 3.50 Å away), and lies 0.8 Å off the site. At a charge of 0 the defect has the localised hole. 74% of its orbital is on one O, with 12% on another O nearby. The first O's bond to Si, of 1.60 Å, lengthens by 0.07 Å, its bond to Mg, of 1.99 Å, lengthens by 0.21 Å, and its 2 bonds to La, of 3.24 to 3.30 Å, lengthen by between 0.07 and 0.27 Å.", "At a charge of +1 it or the atoms near it can rearrange, but the best such structure that was found misses being stable by 0.23 eV where it comes nearest: it has 5 O at 2.01 to 2.18 Å, where La had 6 O at 2.27 to 2.72 Å (of which 2 O are now 3.62 to 4.03 Å away), and lies 1.5 Å off the site, and one O atom has moved 1.2 Å away from the defect's site, and two O have formed a bond of 1.53 Å.", "At a charge of 0 the defect can capture an electron from the conduction-band bottom, which frees 3.08 eV. The atoms then move, by 3.6 amu^½ Å in mass-weighted distance, and give 1.25 eV to phonons, so the emission peaks at 1.82 eV. Of that relaxation, 0.35 eV is the correction for the cell's size, mostly for the ions' polarisation beyond it. The motion and its forces are only those within the cell. By the forces that set off that motion, the phonons' mean energy is 68 meV, and so the Huang–Rhys factor is 19. That makes the band 0.68 eV wide at half its height in the cold, and 0.74 eV at 300 K. The two states' parabolas cross 0.66 eV up, which is the classical barrier to capture without light. Any error in HSE06's gap passes into these energies. Stiff modes rule the phonons' mean energy, so the Huang–Rhys factor is a lower bound. The electron is taken from its band's edge, though by this method it first traps itself in this crystal, by 0.62 eV, which would lower the zero-phonon line by as much. In our tests in GaN, this method's emission peaks were 0.15 to 0.9 eV too low.", "By this method a hole also traps itself in the perfect crystal, by 0.75 eV, so no more than the rest of its depth binds it to the defect.", "O₂ is taken as no richer than at 1000 K and 1 bar, and all else is at 0 K. With the Fermi level less than 0.28 eV below the conduction-band bottom its energy is below zero, so it would form until it had pushed the Fermi level back."]}, "run_times": {"this_property": ["Our DFT code, r²SCAN single point (28 atoms, 36 k-points): 7 s on 16 vCPUs (AMD EPYC).", "Our DFT code, HSE06 single point with band energies (28 atoms, 16 k-points, bands at 2 k-points): 2.2 min on 16 vCPUs (AMD EPYC).", "Our DFT code, r²SCAN single point with band energies (28 atoms, 60 k-points, bands at 4 k-points): 20 s on 4 vCPUs (AMD EPYC 9R45).", "Our DFT code, r²SCAN DFPT Γ-point phonons, permittivity and Born charges with their ground state (28 atoms, 36 k-points, further k-points of its own for the field's response): 93 s on 16 vCPUs (AMD EPYC).", "pydefect, finite-size charge corrections, 20 runs: 2 to 4 s each on 4 vCPUs (Intel Xeon), summing to 49 s.", "Its runs, timed or not, include those on the perfect crystal, and any on an element, but not those behind its hull of competing phases."]}}